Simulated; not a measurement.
{"material": "amorphous Zr₁O₁.₇₁N₀.₁₉ on monolayer WSe₂", "family": "amorphous insulators on monolayer channels", "design": {"channel": "WSe2", "host": "Zr", "guest": null, "share": 0.4, "nitrogen": 0.1}, "what": "one periodic stack of amorphous Zr₁O₁.₇₁N₀.₁₉ and monolayer WSe₂, with two interfaces", "formula": "W12Zr41H8N8O74Se24", "method": "A stack is periodic, with one perfect trigonal prismatic sheet of 12 formula units between the two faces of a film of the insulator. The film was melted and quenched alone by the learned potential PET-MAD, with every mass set to 25 u, and four hydrogens on each face, which extra anions balance (two H₂O in an oxide). Restraints kept it within 21 Å, the anions apart, and each hydrogen on an anion near its face. That potential, with D3's dispersion, laid the sheet on the film and set the stack's height. Then r²SCAN+rVV10 relaxed its atoms for up to about eight steps at Γ, and r²SCAN at one other k-point lined up the sheet and the film's middle by the potentials at their atoms. The insulator's edges are medians over 6 cells of the glass alone, which PET-MAD quenched and r²SCAN relaxed. They are from PBE0 with 1/ε∞ of exact exchange, in one snapshot of PET-MAD's zero-point and 300 K vibrations. The sheet is cut from the 2H crystal, as r²SCAN+rVV10 relaxes that. Its edges are the free sheet's in HSE06, each moved as spin–orbit coupling moves r²SCAN's. The code is our DFT code, but for the crystal, the spin–orbit shifts and the glass's ε∞, which are VASP's.", "check_against_measurements": {"summary": "This method failed its check, against 20 barriers for holes by photoemission on MoS₂ and WS₂ of one or more layers. A change of insulator was 1.31 eV off (root mean square), where 0.5 was allowed and predicting no change gives 1.28. The values were 1.0 eV off, and the worst, one each of TiO₂ and ZnO, 2.5 eV. Three changes of channel on silica were 0.95 eV off, against 0.57. Six conduction edges by internal photoemission were from 0.4 eV too low to 1.4 eV too high. These figures are from before hydrogen was tethered to the anions in the melt. The channel's gap, which the barrier for electrons subtracts, is unchecked, as are the density, the permittivity and the bonds.", "properties": {}}, "caveats": ["The barriers rest on the dipoles of the film's faces, which the potential and the assumed amount of hydrogen set, and the standard errors leave that out. The potential feels no long-range field, and nothing keeps a film unpolarised. So a stack's barriers are for the film's middle, between faces whose own can differ by 2 eV. An insulator that is grown on a sheet may meet it quite differently, and its screening of the sheet's gap isn't included.", "A stack has a gap if r²SCAN gives it over 0.3 eV at its one k-point. The others are averaged in, and the mean is unsound if they are the majority.", "By our own rule, a cell is partly crystallised if its cations' strongest Bragg peak is over half a perfect crystal's. Glassy ones have 0.15 to 0.4 of it, and some lie between.", "The hybrid's gaps of these glasses can miss those of real films by about 2 eV either way. Silica's is 9.9 eV against a measured 8.9 (Afanas'ev and Stesmans, 2000).", "The quick quench leaves defects in some films, such as molecules of water, or silicon with under four anions."], "this_stack": {"electron_barrier_ev": 0.523, "hole_barrier_ev": 2.452, "r2scan_gap_at_one_k_point_ev": 2.187}, "mean_of_all_stacks": {"electron_barrier_ev": 0.784, "hole_barrier_ev": 2.19, "percent_with_a_gap": 100.0}, "partly_crystallised": false, "strongest_bragg_peak_of_the_cations": 0.414, "closest_pair_across_without_hydrogen": {"atoms": "Se–O", "angstrom": 2.88}, "hydrogens_on_no_anion": 0, "oxygens_with_two_or_more_hydrogens": 0, "quench_ps": 14.1, "structure_from_learned_potential": {"lattice_angstrom": [[11.424, 0.0, 0.0], [-5.712, 9.894, 0.0], [0.0, 0.0, 22.637]], "sites_fractional": [["W", 0.1396, 0.6507, 0.0726], ["Se", 0.8068, 0.3187, 0.9996], ["Se", 0.8064, 0.3178, 0.1471], ["W", 0.3066, 0.9853, 0.072], ["Se", 0.9732, 0.6505, 0.9992], ["Se", 0.9746, 0.6532, 0.1459], ["W", 0.1403, 0.1524, 0.0714], ["Se", 0.8064, 0.8182, 0.9987], ["Se", 0.8078, 0.8189, 0.1459], ["W", 0.3072, 0.4857, 0.0721], ["Se", 0.9733, 0.1525, 0.9987], ["Se", 0.9746, 0.1519, 0.1455], ["W", 0.4735, 0.8186, 0.0724], ["Se", 0.14, 0.4845, 0.9991], ["Se", 0.1407, 0.4848, 0.1459], ["W", 0.4747, 0.3186, 0.072], ["Se", 0.1402, 0.9851, 0.9984], ["Se", 0.1392, 0.9863, 0.1441], ["W", 0.6411, 0.6526, 0.0727], ["Se", 0.3081, 0.3191, 0.9987], ["Se", 0.3079, 0.3187, 0.1447], ["W", 0.8074, 0.9851, 0.0723], ["Se", 0.4748, 0.6522, 0.9988], ["Se", 0.4732, 0.6526, 0.1457], ["W", 0.6404, 0.1522, 0.0731], ["Se", 0.306, 0.8171, 0.9996], ["Se", 0.3064, 0.8184, 0.1455], ["W", 0.8082, 0.4852, 0.0736], ["Se", 0.4745, 0.1516, 0.9988], ["Se", 0.4725, 0.1514, 0.1459], ["W", 0.9732, 0.8184, 0.0717], ["Se", 0.6442, 0.4866, 0.0006], ["Se", 0.6392, 0.4846, 0.1456], ["W", 0.9734, 0.3187, 0.0729], ["Se", 0.6407, 0.9861, 0.9995], ["Se", 0.6399, 0.9844, 0.1456], ["Zr", 0.4242, 0.0333, 0.7919], ["O", 0.1148, 0.5908, 0.7223], ["O", 0.8158, 0.0543, 0.7313], ["O", 0.7315, 0.791, 0.7617], ["O", 0.5173, 0.4472, 0.8898], ["Zr", 0.2076, 0.3944, 0.4483], ["O", 0.5696, 0.2502, 0.8153], ["O", 0.2914, 0.4785, 0.3669], ["O", 0.002, 0.9844, 0.7516], ["O", 0.566, 0.267, 0.4789], ["Zr", 0.6767, 0.3425, 0.3179], ["Zr", 0.8982, 0.45, 0.4576], ["O", 0.2895, 0.5942, 0.4816], ["Zr", 0.9871, 0.0971, 0.6833], ["O", 0.0332, 0.2015, 0.6051], ["Zr", 0.96, 0.3924, 0.6987], ["O", 0.7436, 0.5373, 0.2744], ["O", 0.7878, 0.3712, 0.5466], ["Zr", 0.392, 0.6477, 0.3151], ["Zr", 0.5818, 0.7954, 0.4488], ["Zr", 0.5712, 0.2811, 0.5712], ["O", 0.663, 0.8893, 0.8633], ["Zr", 0.3331, 0.0656, 0.6569], ["O", 0.4889, 0.9183, 0.4841], ["O", 0.7995, 0.1176, 0.2655], ["Zr", 0.2236, 0.092, 0.4446], ["O", 0.6223, 0.9282, 0.6254], ["O", 0.9069, 0.1705, 0.8456], ["O", 0.9983, 0.6897, 0.2895], ["O", 0.0922, 0.1654, 0.4803], ["O", 0.5159, 0.5717, 0.6572], ["Zr", 0.5521, 0.4391, 0.4531], ["O", 0.5043, 0.083, 0.5848], ["O", 0.4734, 0.7354, 0.7275], ["O", 0.8904, 0.0538, 0.3583], ["O", 0.0539, 0.8906, 0.4324], ["N", 0.5636, 0.7571, 0.5398], ["N", 0.1666, 0.2486, 0.2803], ["Zr", 0.1578, 0.5803, 0.55], ["Zr", 0.985, 0.2309, 0.307], ["N", 0.6076, 0.1486, 0.3523], ["O", 0.1594, 0.0844, 0.6494], ["Zr", 0.8292, 0.975, 0.8168], ["O", 0.0087, 0.7643, 0.7763], ["O", 0.3736, 0.0203, 0.4212], ["Zr", 0.4904, 0.802, 0.819], ["Zr", 0.8927, 0.2672, 0.5703], ["Zr", 0.587, 0.1101, 0.4407], ["O", 0.3295, 0.6583, 0.609], ["O", 0.8603, 0.7643, 0.3572], ["Zr", 0.8498, 0.7528, 0.4514], ["Zr", 0.6605, 0.9904, 0.3183], ["Zr", 0.8915, 0.1132, 0.4412], ["O", 0.1394, 0.8152, 0.8732], ["O", 0.2862, 0.3979, 0.5458], ["O", 0.0399, 0.3957, 0.5043], ["O", 0.8158, 0.0754, 0.5367], ["O", 0.4414, 0.9362, 0.8735], ["Zr", 0.2025, 0.2003, 0.5723], ["O", 0.2307, 0.6306, 0.2811], ["Zr", 0.4563, 0.5651, 0.5782], ["Zr", 0.1129, 0.6695, 0.8063], ["O", 0.2211, 0.2878, 0.8395], ["Zr", 0.4008, 0.3046, 0.8353], ["O", 0.9723, 0.3941, 0.285], ["Zr", 0.1116, 0.9573, 0.8194], ["Zr", 0.8806, 0.771, 0.7142], ["O", 0.3996, 0.2499, 0.6145], ["O", 0.4574, 0.2322, 0.2942], ["O", 0.6742, 0.9898, 0.4119], ["O", 0.0908, 0.5022, 0.8442], ["Zr", 0.344, 0.3215, 0.3288], ["O", 0.7984, 0.8965, 0.47], ["O", 0.2172, 0.9451, 0.2638], ["O", 0.8656, 0.9073, 0.6468], ["Zr", 0.3891, 0.0341, 0.3251], ["O", 0.5209, 0.1516, 0.7058], ["O", 0.995, 0.6046, 0.5308], ["Zr", 0.8298, 0.5788, 0.5762], ["Zr", 0.4498, 0.8721, 0.5711], ["O", 0.8226, 0.7447, 0.5453], ["O", 0.7866, 0.5503, 0.4663], ["O", 0.3381, 0.8844, 0.6498], ["O", 0.8419, 0.4376, 0.3705], ["N", 0.3436, 0.3122, 0.4277], ["Zr", 0.5571, 0.6075, 0.7455], ["Zr", 0.7616, 0.8886, 0.5692], ["O", 0.3104, 0.0965, 0.8479], ["O", 0.6858, 0.4157, 0.6375], ["N", 0.6209, 0.6425, 0.4233], ["O", 0.0871, 0.595, 0.4188], ["O", 0.2674, 0.0157, 0.741], ["O", 0.5701, 0.4741, 0.5434], ["O", 0.6152, 0.7842, 0.3158], ["O", 0.0334, 0.2963, 0.3962], ["Zr", 0.2804, 0.7804, 0.4388], ["Zr", 0.6639, 0.6327, 0.3321], ["Zr", 0.0703, 0.8665, 0.3371], ["N", 0.3057, 0.8006, 0.7839], ["Zr", 0.306, 0.7236, 0.6979], ["Zr", 0.0568, 0.5708, 0.3253], ["O", 0.2557, 0.7863, 0.5289], ["O", 0.5737, 0.9911, 0.7715], ["O", 0.4676, 0.6142, 0.8226], ["Zr", 0.6506, 0.3764, 0.7251], ["O", 0.4183, 0.7554, 0.3926], ["O", 0.9201, 0.6799, 0.6475], ["O", 0.4671, 0.9208, 0.2907], ["N", 0.8076, 0.233, 0.6521], ["O", 0.9697, 0.9573, 0.8652], ["O", 0.2095, 0.8183, 0.3611], ["O", 0.0391, 0.4527, 0.6168], ["O", 0.2517, 0.0771, 0.5302], ["O", 0.8261, 0.4009, 0.7529], ["O", 0.799, 0.2333, 0.4569], ["O", 0.5947, 0.4279, 0.366], ["O", 0.219, 0.0738, 0.3522], ["Zr", 0.6615, 0.0614, 0.6898], ["O", 0.0549, 0.2972, 0.7341], ["O", 0.4773, 0.3895, 0.7566], ["Zr", 0.0738, 0.3242, 0.824], ["O", 0.7245, 0.578, 0.7348], ["N", 0.4679, 0.5152, 0.2849], ["H", 0.1628, 0.1793, 0.2506], ["H", 0.2117, 0.8701, 0.2416], ["H", 0.8447, 0.5982, 0.2731], ["H", 0.4851, 0.5088, 0.241], ["H", 0.513, 0.9891, 0.9013], ["H", 0.644, 0.2707, 0.8415], ["H", 0.225, 0.8545, 0.8941], ["H", 0.5164, 0.5303, 0.8797]]}, "structure_after_r2scan": {"lattice_angstrom": [[11.424, 0.0, 0.0], [-5.712, 9.894, 0.0], [0.0, 0.0, 22.637]], "sites_fractional": [["W", 0.1121, 0.6215, 0.0722], ["Se", 0.7796, 0.2892, 0.9991], ["Se", 0.7792, 0.2899, 0.1474], ["W", 0.2789, 0.9562, 0.0717], ["Se", 0.9456, 0.6213, 0.998], ["Se", 0.9469, 0.6234, 0.1459], ["W", 0.1127, 0.1233, 0.0715], ["Se", 0.7788, 0.7895, 0.9978], ["Se", 0.7797, 0.7886, 0.1463], ["W", 0.2793, 0.456, 0.0717], ["Se", 0.9456, 0.1231, 0.9983], ["Se", 0.9478, 0.1227, 0.1462], ["W", 0.4463, 0.7905, 0.0724], ["Se", 0.1116, 0.4542, 0.9983], ["Se", 0.1138, 0.4559, 0.1464], ["W", 0.4467, 0.2892, 0.0712], ["Se", 0.1123, 0.9564, 0.9979], ["Se", 0.1103, 0.9557, 0.1444], ["W", 0.613, 0.6231, 0.072], ["Se", 0.2786, 0.2887, 0.9979], ["Se", 0.2812, 0.2899, 0.145], ["W", 0.7803, 0.956, 0.0726], ["Se", 0.4465, 0.624, 0.9982], ["Se", 0.4452, 0.6236, 0.1455], ["W", 0.613, 0.1232, 0.0732], ["Se", 0.2788, 0.7881, 0.9989], ["Se", 0.2785, 0.7896, 0.1457], ["W", 0.7805, 0.4562, 0.0729], ["Se", 0.4474, 0.1225, 0.9981], ["Se", 0.4449, 0.1226, 0.146], ["W", 0.945, 0.7884, 0.0713], ["Se", 0.6163, 0.4571, 0.9991], ["Se", 0.6114, 0.4547, 0.1455], ["W", 0.946, 0.289, 0.0731], ["Se", 0.6141, 0.9575, 0.9995], ["Se", 0.6133, 0.9559, 0.1466], ["Zr", 0.4303, 0.0337, 0.7937], ["O", 0.1214, 0.6052, 0.7203], ["O", 0.8229, 0.0616, 0.7318], ["O", 0.7369, 0.7971, 0.762], ["O", 0.4647, 0.4333, 0.8937], ["Zr", 0.2163, 0.4034, 0.448], ["O", 0.5773, 0.2571, 0.8165], ["O", 0.3035, 0.4882, 0.3677], ["O", 0.007, 0.9917, 0.7512], ["O", 0.5744, 0.2763, 0.4793], ["Zr", 0.6902, 0.3545, 0.3174], ["Zr", 0.9086, 0.4603, 0.4583], ["O", 0.3005, 0.6006, 0.4828], ["Zr", 0.9954, 0.1069, 0.684], ["O", 0.0423, 0.2089, 0.6051], ["Zr", 0.9707, 0.4044, 0.7001], ["O", 0.753, 0.5472, 0.273], ["O", 0.7961, 0.3788, 0.5472], ["Zr", 0.4003, 0.6555, 0.3151], ["Zr", 0.5904, 0.805, 0.4481], ["Zr", 0.5809, 0.2903, 0.5713], ["O", 0.6679, 0.8933, 0.8631], ["Zr", 0.3416, 0.076, 0.6584], ["O", 0.4963, 0.9261, 0.4843], ["O", 0.8056, 0.1289, 0.2643], ["Zr", 0.2319, 0.1014, 0.4447], ["O", 0.6305, 0.9375, 0.6261], ["O", 0.915, 0.1793, 0.8435], ["O", 0.01, 0.7024, 0.2885], ["O", 0.1011, 0.1754, 0.4789], ["O", 0.5279, 0.582, 0.6565], ["Zr", 0.5632, 0.4484, 0.4527], ["O", 0.5163, 0.0928, 0.5838], ["O", 0.4766, 0.737, 0.7286], ["O", 0.8931, 0.0672, 0.3574], ["O", 0.0632, 0.9012, 0.4316], ["N", 0.5742, 0.768, 0.5396], ["N", 0.1714, 0.2579, 0.2822], ["Zr", 0.1673, 0.5876, 0.5502], ["Zr", 0.9897, 0.244, 0.3061], ["N", 0.6184, 0.1599, 0.3527], ["O", 0.1691, 0.0945, 0.6503], ["Zr", 0.8332, 0.9794, 0.8167], ["O", 0.0195, 0.7774, 0.775], ["O", 0.3825, 0.0281, 0.421], ["Zr", 0.495, 0.8038, 0.8196], ["Zr", 0.9023, 0.277, 0.5716], ["Zr", 0.5953, 0.1192, 0.4412], ["O", 0.3401, 0.6678, 0.6093], ["O", 0.8707, 0.7763, 0.3566], ["Zr", 0.8595, 0.7645, 0.4512], ["Zr", 0.6701, 0.0018, 0.3184], ["Zr", 0.9004, 0.1257, 0.4411], ["O", 0.1442, 0.8235, 0.8718], ["O", 0.297, 0.4065, 0.5467], ["O", 0.0487, 0.4032, 0.5047], ["O", 0.826, 0.0865, 0.5364], ["O", 0.4451, 0.9317, 0.8747], ["Zr", 0.2124, 0.2094, 0.573], ["O", 0.2361, 0.633, 0.2821], ["Zr", 0.4674, 0.5756, 0.5778], ["Zr", 0.1186, 0.6779, 0.8061], ["O", 0.2055, 0.2395, 0.8233], ["Zr", 0.4003, 0.2964, 0.8331], ["O", 0.9705, 0.4047, 0.2854], ["Zr", 0.1209, 0.9743, 0.8201], ["Zr", 0.8889, 0.7808, 0.7143], ["O", 0.409, 0.2588, 0.6155], ["O", 0.4705, 0.2455, 0.2953], ["O", 0.6811, 0.9993, 0.4125], ["O", 0.1086, 0.5072, 0.837], ["Zr", 0.3518, 0.3293, 0.3288], ["O", 0.8086, 0.9081, 0.4693], ["O", 0.2289, 0.9598, 0.2637], ["O", 0.8741, 0.9179, 0.6468], ["Zr", 0.3998, 0.0455, 0.3246], ["O", 0.5319, 0.16, 0.7066], ["O", 0.0036, 0.6113, 0.5326], ["Zr", 0.8365, 0.5872, 0.5755], ["Zr", 0.4589, 0.8825, 0.5713], ["O", 0.833, 0.757, 0.5448], ["O", 0.7984, 0.5622, 0.4679], ["O", 0.3489, 0.8965, 0.6504], ["O", 0.8515, 0.4507, 0.3722], ["N", 0.3539, 0.3209, 0.4276], ["Zr", 0.5645, 0.6126, 0.7452], ["Zr", 0.7726, 0.8995, 0.5687], ["O", 0.3225, 0.0937, 0.8524], ["O", 0.6951, 0.423, 0.6382], ["N", 0.6322, 0.6529, 0.4236], ["O", 0.0977, 0.6046, 0.4199], ["O", 0.2794, 0.0318, 0.7432], ["O", 0.5837, 0.4852, 0.5438], ["O", 0.6238, 0.7945, 0.3172], ["O", 0.0415, 0.3092, 0.3957], ["Zr", 0.29, 0.7925, 0.4388], ["Zr", 0.675, 0.6438, 0.3317], ["Zr", 0.0797, 0.8777, 0.3359], ["N", 0.3122, 0.8094, 0.7828], ["Zr", 0.3135, 0.7324, 0.6972], ["Zr", 0.0648, 0.5825, 0.3258], ["O", 0.264, 0.7933, 0.5293], ["O", 0.5805, 0.9941, 0.772], ["O", 0.4718, 0.6156, 0.8226], ["Zr", 0.6605, 0.3844, 0.7258], ["O", 0.4248, 0.763, 0.393], ["O", 0.9251, 0.6893, 0.647], ["O", 0.4742, 0.9295, 0.2919], ["N", 0.8192, 0.2416, 0.6537], ["O", 0.9711, 0.9603, 0.8651], ["O", 0.2155, 0.8264, 0.3617], ["O", 0.0501, 0.46, 0.6176], ["O", 0.2613, 0.0872, 0.5302], ["O", 0.8373, 0.4141, 0.754], ["O", 0.8073, 0.2438, 0.4566], ["O", 0.6095, 0.4408, 0.3669], ["O", 0.2309, 0.0865, 0.3523], ["Zr", 0.6691, 0.0697, 0.6908], ["O", 0.0633, 0.3055, 0.7337], ["O", 0.4879, 0.3972, 0.7577], ["Zr", 0.0864, 0.3233, 0.8232], ["O", 0.7326, 0.5861, 0.7345], ["N", 0.4781, 0.5243, 0.2856], ["H", 0.1639, 0.1816, 0.2557], ["H", 0.2225, 0.888, 0.2387], ["H", 0.8536, 0.6085, 0.271], ["H", 0.4955, 0.5173, 0.2419], ["H", 0.5158, 0.9818, 0.9033], ["H", 0.6479, 0.2765, 0.8449], ["H", 0.2277, 0.8636, 0.8943], ["H", 0.4793, 0.52, 0.8764]]}, "definitions": "The barrier for holes is the channel's valence edge less the insulator's, and that for electrons is the insulator's conduction edge less the channel's. By our own rule, the glass's valence edge passes over one filled level for every 20 anions, which in oxides usually puts it 0.2 to 0.7 eV under the highest, and with nitrogen can put it further. Its conduction edge passes over up to as many empty levels that are spread over fewer than ten atoms.", "run_times": ["r²SCAN and HSE06 on the channel in our DFT code, 2 runs (3 to 12 atoms): 24 to 45 s each on 16 vCPUs (AMD EPYC, Intel Xeon).", "melt, quench and vibrations of the glass with PET-MAD, 6 runs (99 atoms): 1,173 to 2,043 s each on 4 vCPUs (AMD EPYC, Intel Xeon).", "r²SCAN relaxation of the glass in our DFT code, 6 runs (99 atoms): 108 to 392 s each on 16 vCPUs (AMD EPYC).", "levels of the glass in our DFT code, once with HSE06 and twice with dielectric-dependent PBE0, 6 runs (99 atoms): 217 to 528 s each on 16 vCPUs (AMD EPYC, Intel Xeon).", "melt and quench of the film with PET-MAD, 16 runs (131 atoms): 1,052 to 2,752 s each on 4 vCPUs (AMD EPYC, Intel Xeon).", "relaxation of the sheet on the film with PET-MAD and D3, 16 runs (167 atoms): 321 to 885 s each on 4 vCPUs (AMD EPYC, Intel Xeon).", "r²SCAN+rVV10 relaxation of the stack in our DFT code, 16 runs (167 atoms): 103 to 234 s each on 16 vCPUs (AMD EPYC, Intel Xeon)."]}